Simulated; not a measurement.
{"formula": "SrMg2Cu2", "space_group": "I4/mmm", "property": "optical response and colour of a metal", "method": {"name": "r²SCAN", "program": "dft", "known_error": "In our tests on 21 metals, its reflectance near 633 nm missed the measured one by 4 percentage points in the median, but by 19 to 28 in copper, TiN and AuAl₂, and in an earlier test by 38 in VN."}, "notes": ["The spectrum is that of independent particles, without local fields or spin–orbit coupling. The free electrons' damping isn't calculated, but taken as 0.1 eV. The transitions between bands are smeared by 0.1 eV, and their lifetimes, which would smooth peaks and dips, are left out.", "A reflectance is a flat surface's at normal incidence, and the colour is that of its mirror reflection in daylight. They and ε are means over polarisations. The film is free-standing and has that mean ε, and the sunlight is AM1.5G. The sphere is far smaller than the wavelength, and a value for a range is a mean over photon energy.", "r²SCAN puts the filled d bands of Cu too high, so any transitions from them begin too low, in a true metal by some tenths of an eV.", "The lowest plasmon is taken as the first energy at which ε₁ rises through zero with an ε₂ under 2, or under 5 if that zero is sharp. The strongest peak of energy loss can lie far higher. Over 8 eV ε₁ often grazes zero, so the plasmon can be many eV wide, and another zero could have counted. Its energy hasn't been tested against measurement."], "values": {"unscreened_plasma_energy_of_free_electrons_eV": 5.81, "polarisation_of_plasmon_and_onset": "none, as they are those of the mean ε", "lowest_plasmon_eV": 9.9, "interband_onset_eV": null, "reflectance_percent": {"450 nm": 61, "550 nm": 79, "633 nm": 81, "650 nm": 80}, "permittivity_at_633_nm": {"ε1": -16, "ε2": 8.8}, "interband_ε2": {"0.5 eV": 74, "0.75 eV": 48, "1 eV": 32, "1.25 eV": 24, "1.5 eV": 15, "2 eV": 7.8, "3 eV": 5.6, "5 eV": 2.0}, "plasmonic_quality_−ε1/ε2_at_633_nm": 1.8, "colour_CIELAB": {"L*": 91, "a*": -3, "b*": 13, "C*": 13}, "sunlight_absorbed_by_an_opaque_piece_percent": 22, "daylight_through_a_10_nm_film_percent": 43, "width_of_hyperbolic_range_eV": 0.0, "absorption_of_a_small_sphere_in_water_um2_per_um3": {"400 to 700 nm": 29, "700 to 1350 nm": 3.1}, "mean_interband_ε2_from_800_to_2500_nm": 35}, "structure": {"cell": {"a": 4.359, "c": 11.608}, "sites": [["Sr", "2a", 0, 0, 0], ["Mg", "4d", 0, 0.5, 0.25], ["Cu", "4e", 0, 0, 0.395]], "relaxed_in": "r²SCAN", "starting_structure": "a calculated one from the Alexandria database"}, "ground_state": {"method": "r²SCAN", "program": "dft", "energy_above_hull_meV_per_atom": 66, "magnetic_order": "none"}, "notes_on_the_results": {"notes": ["With the transitions between bands, the lowest plasmon lies at 9.90 eV, where the mean ε₁ rises through zero and ε₂, with the free electrons' part, is 0.78.", "Up to 8 eV, the mean ε₂ of the transitions between bands has a local peak of 5.6 at 2.9 eV. It is already over 1 at 0.3 eV, the lowest energy that is looked at, so no onset is given. A clear window, in which it stays under 1 just above the plasmon, is looked for only where the plasmon lies under 5 eV.", "At 633 nm, depending on the polarisation, it reflects 78% across c and 86% along c, a contrast of 9 points by the unrounded values.", "Between 0.5 and 5 eV, a small sphere of it in water absorbs with its most prominent peak at 4.60 eV, where its cross-section for each volume is 184 μm² per μm³ and ε is −3.1 + 2.0i for the polarisation that absorbs most. The sphere's plasmon needs ε₁ near −3.5 and a small ε₂.", "The remaining notes are on the crystal's structure and ground state.", "Another structure of this formula, one from Alexandria in space group C2/m, lies 18 meV per atom below the crystal."]}, "run_times": {"this_property": ["r²SCAN single point with independent-particle optics (5 atoms, 576 k-points, 73 bands, k·p interpolation between the k-points): 82 s on 4 vCPUs (Intel Xeon)."]}}